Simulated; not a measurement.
{"formula": "Fr2BiCuBr6", "space_group": "Fm-3m", "property": "electric field gradients and quadrupole couplings", "method": {"name": "r²SCAN+rVV10", "program": "dft", "known_error": "In our tests on 74 crystals, 83 quadrupole couplings of various elements lay typically 10% from the measured ones, and within 25% four times in five, though small ones can be far off."}, "notes": ["The gradients are for atoms at rest. Vzz is the tensor's principal value of largest size. A coupling is the size of eQVzz/h, for the isotope's tabulated quadrupole moment Q (Stone, IAEA, INDC(NDS)-0833, 2021).", "Spin–orbit coupling is left out, which can move the gradients at and beside Bi. In our tests it moved some heavy elements' by next to nothing, and Bi's in Bi₂Se₃ by over half.", "The remaining notes are on the crystal's structure and ground state.", "Nearly all the compounds of Fr from which the hull is built are copies of like elements' compounds, so a missing competing phase is likelier than usual.", "r²SCAN binds monovalent Cu in halides too weakly against divalent Cu and the metal, by 0.3 to 0.5 eV for each Cu atom in our tests against measurement. So it makes the real CuCl, CuBr and CuI unstable, and halides with less Cu too stable.", "r²SCAN+rVV10 puts Cu's and Ag's filled d levels too high, so such a compound's gap is typically 1 to 2 eV too narrow, and can close.", "With spin–orbit coupling a gap in r²SCAN+rVV10 is usually too narrow, so it needn't be nearer the real one than the gap without."], "values": {"sites": {"Fr": {"Vzz_1e21_V_per_m2": 0.0}, "Bi": {"Vzz_1e21_V_per_m2": 0.0}, "Cu": {"Vzz_1e21_V_per_m2": 0.0}, "Br": {"Vzz_1e21_V_per_m2": 29.8, "asymmetry": 0.0, "Vzz_axis": "along ⟨100⟩ (along its bonds to Bi and Cu)", "isotope": "79Br", "quadrupole_coupling_size_MHz": 222, "highest_NQR_line_MHz": 111}}}, "structure": {"cell": {"a": 10.997}, "sites": [["Fr", "8c", 0.25, 0.25, 0.25], ["Bi", "4a", 0, 0, 0], ["Cu", "4b", 0.5, 0.5, 0.5], ["Br", "24e", 0.2607, 0, 0]], "relaxed_in": "r²SCAN+rVV10", "starting_structure": "a guess, made by putting other elements into another crystal's structure, with its cell estimated from like compounds, by learned potentials and a fit to DFT's volumes"}, "ground_state": {"method": "r²SCAN+rVV10", "program": "dft", "energy_above_hull_meV_per_atom": 13, "magnetic_order": "none"}, "notes_on_the_results": {"notes": ["Among the atoms of Br, Vzz lies along 3 different directions.", "By Löwdin's projections, Br's p orbital along the axis of Vzz holds 1.66 electrons, and the two across it 1.94 each on average. These counts move charge from anions to cations, so they compare only between sites with like neighbours, and to about 0.03 electron. In our tests such counts followed large changes of a gradient, but not always those of about 10%."]}, "run_times": {"this_property": ["r²SCAN+rVV10 single point with electric field gradients (10 atoms, 5×5×5 k-mesh): 29 s on 4 vCPUs (Intel Xeon).", "r²SCAN+rVV10 single point (10 atoms, 5×5×5 k-mesh): 35 s on 4 vCPUs (Intel Xeon).", "Together these used 4.3 vCPU-minutes."]}}